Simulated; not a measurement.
{"formula": "Y", "space_group": "P6_3/mmc", "property": "the elastic constants, and the bulk, shear and Young's moduli", "method": {"name": "small strains, starting from the crystal as relaxed in r²SCAN+D3", "program": "our DFT code", "run_in": "r²SCAN+D3", "as_run": ["Our DFT code strained the relaxed crystal, in r²SCAN+D3."], "in_general": "The cell is strained slightly along each independent direction, its atoms are relaxed, and the elastic constants are read from the stresses, in the ground state's own method and magnetic order. The moduli are Hill's means for a dense polycrystal at 0 K. They say how a perfect crystal gives at first, and nothing of when it yields or breaks. Our DFT code, VASP or ABINIT gives the forces and stresses, and our own scripts fit the constants to them. Outside our DFT code they also relax the atoms, and they correct VASP's stress for its cutoff."}, "notes": ["Our DFT code strained the relaxed crystal, in r²SCAN+D3."], "values": {"bulk_modulus_in_GPa": 42, "shear_modulus_in_GPa": 29, "Young's_modulus_in_GPa": 71}, "structure": {"cell": {"a": 3.62, "c": 5.836}, "sites": [["Y", "2c", "1/3", "2/3", 0.25]], "relaxed_in": "r²SCAN+D3", "starting_structure": "a measured one from the Crystallography Open Database"}, "notes_on_the_results": {"notes": ["Elastic constants in GPa (atoms relaxed under strains of about 2%, x along a and y in the plane of a and b): C₁₁ = 84.6, C₁₂ = 29.6, C₁₃ = 17.2, C₃₃ = 82.1, C₄₄ = 27.8.", "A polycrystal, by Hill's mean: bulk modulus 42.0 GPa, shear modulus 29.0 GPa, Young's modulus 70.7 GPa, Poisson's ratio 0.22."]}, "run_times": {"this_calculation": ["Our DFT code, r²SCAN+D3 relaxation in a fixed cell for the elastic constants, 5 runs (2 atoms, 7,406 k-points, spin-polarised): from 11 s (1 step) to 97 s (4 steps) on 16 vCPUs, summing to 3.8 min."]}}